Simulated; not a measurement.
{"formula": "HfNiGa", "space_group": "P-62m", "property": "plasma frequency and Fermi velocity", "method": {"name": "r²SCAN", "program": "The DFT code and BoltzTraP2 26.3.1", "known_error": "In our tests on 28 metals, its plasma frequencies missed the measured ones by 13% in the median and were mostly too high, most of all in the magnets Fe and FeSn, at 1.7 and 2.6 times the measured."}, "notes": ["BoltzTraP2 interpolated the bands from 336 irreducible k-points. The sums over the Fermi surface are at 300 K, without spin–orbit coupling. The plasma frequency is Drude's, unscreened. All electrons are taken to have one mean free path λ, which isn't calculated. Correlations that make electrons heavier are left out."], "caution": "Some of these results are doubtful; see the notes after them.", "structure": {"cell": {"a": 6.822, "c": 3.386}, "sites": [["Hf", "3f", 0.4018, 0, 0], ["Ni", "1a", 0, 0, 0], ["Ni", "2d", "1/3", "2/3", 0.5], ["Ga", "3g", 0.7396, 0, 0.5]], "relaxed_in": "r²SCAN", "starting_structure": "a calculated one from the Materials Project"}, "values": {"plasma_frequency_eV": 3.04, "rms_fermi_velocity_1e5_m_per_s": 4.7, "resistivity_times_mean_free_path_1e-16_ohm_m2": 25.3, "lowest_plasma_frequency_eV": 0.78, "highest_plasma_frequency_eV": 5.15, "resistivity_times_mean_free_path_along_best_axis_1e-16_ohm_m2": 8.85, "resistivity_times_mean_free_path_along_worst_axis_1e-16_ohm_m2": 364}, "ground_state": {"method": "r²SCAN", "program": "dft", "energy_above_hull_meV_per_atom": 0, "magnetic_order": "none"}, "notes_on_the_results": {"notes": ["The plasma frequency is 0.78 eV in the ab plane and 5.15 along c, with a root mean square of 3.04.", "The resistivity times λ is 364 × 10⁻¹⁶ Ω m² in the ab plane and 8.85 along c, with a harmonic mean of 25.3.", "Its free electrons move almost only along one direction. Such a metal often opens a gap by a Peierls distortion, which needs a larger cell or less symmetry than the relaxation allows."]}, "run_times": {"this_property": ["r²SCAN single point with band energies, 2 runs (9 atoms, 432 k-points): 23 s (bands at 64 k-points) and 60 s (bands at 140 k-points) on 4 vCPUs.", "r²SCAN single point with band energies, 3 runs (9 atoms, 432 k-points): from 20 s (bands at 336 k-points) to 23 s (bands at 320 k-points) on 16 vCPUs, summing to 64 s.", "BoltzTraP2, band interpolation and Boltzmann transport, 3 runs (9 atoms, 5 bands): from 3 s (336 irreducible k-points) to 4 s (140 irreducible k-points) on 4 vCPUs (AMD EPYC), summing to 11 s.", "Together these used 23 vCPU-minutes."]}}